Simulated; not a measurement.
{"title": "SiH₂CH₃* → SiH(CH₃)* + H*, at the two atoms of one dimer (Si–SiH₂CH₃ and Si–H) on Si₀.₅Ge₀.₅(001)-2×1, strained to the lattice of Si (−2.0%)", "sort": "decomposition of an adsorbed fragment", "process": "epitaxy on Si₀.₅Ge₀.₅ from the vapour, or its doping, pretreatment or contamination", "equation": "SiH₂CH₃* → SiH(CH₃)* + H*", "surface": "Si₀.₅Ge₀.₅(001)-2×1, strained to the lattice of Si (−2.0%): rows of dimers, eight to a cell. It is clean but for the reacting site. The site is the two atoms of one dimer (Si and Si), of which the first bears SiH₂CH₃ and the second H. In the equation, * marks a group on the surface.", "series": [{"series": "decomposition of an adsorbed fragment, as the reaction changes (crystal: Si₀.₅Ge₀.₅; face: (001)-2×1; cover of the other sites: none; site: the two atoms of one dimer; other atom's group: H; strain: that of growth on Si)", "what_changes": "the reaction", "here": "SiH₂CH₃* → SiH(CH₃)* + H*, at the two atoms of one dimer (Si–SiH₂CH₃ and Si–H)"}, {"series": "decomposition of an adsorbed fragment, as the crystal changes (reaction: SiH₂CH₃* → SiH(CH₃)* + H*; face: (001)-2×1; cover of the other sites: none; other atom's group: H; strain: that of growth on Si; at the two atoms of one dimer (Si–SiH₂CH₃ and Si–H))", "what_changes": "the crystal", "here": "Si₀.₅Ge₀.₅"}], "method": {"slab": "The slab has 7 atomic layers, and was built, before its strain, at the weighted mean of the r²SCAN+rVV10 lattice constants of Si and Ge. Its atoms are in one fixed random arrangement, apart from the site's, and other arrangements would give other values. Its lowest two layers are held, as is the underside's ending of H. The top's reconstruction and cover were chosen, and weren't tested against others. For this record DFT relaxed all but the 64 held atoms of the slab's 152 (Ge₅₅Si₅₈CH₃₈), in a periodic cell of 15.37 by 15.37 Å at 90° (2.36 nm²) that is 27.5 Å high.", "dft": "Plane-wave PAW DFT in our DFT code, with a cutoff of 510 eV (around which the plane waves fade out), the single k-point (0.25, 0.25), Gaussian smearing of 0.02 eV and a dipole correction. Structures were converged on r²SCAN+rVV10's own forces, to 0.03 eV/Å unless a doubt says otherwise, by our optimiser, in which a learned potential only chooses the next point. Each energy is then a single point with a search for lower electronic states, magnetic ones included. The values in HSE06-D3(BJ), rev-vdW-DF2 and RPBE are such single points on r²SCAN+rVV10's structures, and not those methods' own minima or saddles. RPBE has no dispersion term, so can put a state that dispersion binds, as it does a large adsorbed molecule, far too high.", "search": "Paths were searched with the potential PET-MAD (PET-MAD-S 1.6, learned from r²SCAN without spin), with D3(BJ) added. From 13 choices of reacting atoms it relaxed 105 poses with the bonds half made, tried to climb from 16 of them to saddles, and drove the bonds from 10 other starts, and found 7 paths, repeats included. The choices were of these sorts: the group's H moves to a surface Ge atom that is two bonds from its site, and its Si atom bonds to a surface Si atom that is bonded to its site; the group's H moves to a surface Ge atom that is two bonds from its site, and its Si atom bonds to a surface Si atom that is two bonds from its site; the group's H moves to a surface Ge atom that is two bonds from its site, and its Si atom bonds to a surface Si atom that is three or more bonds from its site; the group's H moves to a surface Si atom that is two bonds from its site, and its Si atom bonds to a surface Si atom that is bonded to its site; the group's H moves to a surface Si atom that is two bonds from its site, and its Si atom bonds to a surface Ge atom that is two bonds from its site; the group's H moves to a surface Si atom that is two bonds from its site, and its Si atom bonds to a surface Si atom that is three or more bonds from its site; the group's H moves to a surface Si atom that is three or more bonds from its site, and its Si atom bonds to a surface Si atom that is bonded to its site; the group's H moves to a surface Si atom that is three or more bonds from its site, and its Si atom bonds to a surface Ge atom that is two bonds from its site; and 2 more. 3 of the lowest paths were then tried in DFT. The record gives one that runs downhill from the gas if there is one, and otherwise the lowest, preferring those without side reactions. Each saddle has a negative curvature in DFT, and was followed down on both sides. A lower path, or another reaction altogether, may exist.", "zero_point_terms": "They are harmonic, from the vibrations of 16 atoms at and around the reacting bonds, with all the others held. Each is for r²SCAN+rVV10's own states, and needn't suit a method whose value is between others.", "warnings": "The optimiser's points go through the program's interface for dynamics, which can warn of a trajectory's energy whenever the search jumps to an unrelated structure. A real change of electronic state at a given structure shows against its single point, and is then listed as a doubt."}, "known_errors": ["This sort of step missed our check against measurements. Against a barrier that we estimated from the measured lifetime of SiH₃ on Si(001) and an assumed prefactor, with zero-point terms added and the lowest of our mechanisms, r²SCAN+rVV10 was 0.34 eV too low (36% of its size). On the same structures the error was 0.34 eV (37%) in HSE06-D3(BJ), 0.53 eV (56%) in rev-vdW-DF2, 0.40 eV (43%) in RPBE.", "In 94 random steps of this kind, a second search with two to four times the tries found a path more than 0.1 eV lower, or one with no barrier, in 6, where barriers averaged 1.0 eV. Six slower ones hadn't ended, and neither search can find a mechanism that wasn't among its routes.", "On our structures, mostly of non-metals, VASP's single points repeated 133 of r²SCAN+rVV10's barriers to 0.008 eV on average (1% of their mean size), and 159 reaction energies to 0.012 eV (1%). A finer k-mesh moved such values by under 0.01 eV on average (under 1%), and by 0.17 eV at most.", "Energies are electronic ones, extrapolated to no smearing, with no zero-point, thermal or entropy terms and no spin–orbit coupling. They hold for this slab and coverage, and the slab's size wasn't varied for this case."], "doubts": ["Some of these results are doubtful; see the notes after them."], "reacting_bonds": {"site_and_mechanism": "the group's H moves to a surface Si atom that is three or more bonds from its site, and its Si atom bonds to a surface Si atom that is two bonds from its site", "bonds_to_form": ["H151–Si10", "Si146–Si15"], "bonds_to_break": ["Si146–H151"]}, "outcome": "Two saddles were found on the path.", "values": [{"quantity": "barrier", "definition": "The energy of saddle 1 less that of the surface before the step. It's the path's largest rise from a minimum to a later saddle. The path itself starts 0.07 eV above the latter, and no barrier between those two was calculated.", "eV": {"r²SCAN+rVV10": 1.02, "HSE06-D3(BJ)": 1.16, "rev-vdW-DF2": 1.19, "RPBE": 1.24}, "agreement": "The slab's 3 methods with dispersion span 0.17 eV, or 17% of r²SCAN+rVV10's value.", "zero_point_term_to_add_eV": {"r²SCAN+rVV10": -0.11}}, {"quantity": "reverse barrier", "definition": "The energy of saddle 1 less that of the path's end. It's the largest such rise on the way back from the path's end.", "eV": {"r²SCAN+rVV10": 1.59, "HSE06-D3(BJ)": 1.57, "rev-vdW-DF2": 1.43, "RPBE": 1.46}, "agreement": "The slab's 3 methods with dispersion span 0.16 eV, or 10% of r²SCAN+rVV10's value.", "zero_point_term_to_add_eV": {"r²SCAN+rVV10": -0.11}}, {"quantity": "reaction energy", "definition": "The energy of the path's end less that of the surface before the step. It's negative where the step releases energy. The product is the minimum in which this path ends, and may not be the lowest.", "eV": {"r²SCAN+rVV10": -0.57, "HSE06-D3(BJ)": -0.42, "rev-vdW-DF2": -0.23, "RPBE": -0.22}, "agreement": "The slab's 3 methods with dispersion agree on the sign, and span 0.34 eV, or 60% of r²SCAN+rVV10's value. RPBE, without dispersion, has the same sign as r²SCAN+rVV10.", "zero_point_term_to_add_eV": {"r²SCAN+rVV10": 0.01}}, {"quantity": "reaction energy to the lowest product found", "definition": "The same equation's energy, to the lowest product of a separate search over sites and conformers, which was built by rule and relaxed by DFT. No path to that product was calculated. This case's series take this value. Its route or site, before it relaxed: the group's Si atom bridges to a Si atom of the next dimer along the row, and what it loses takes that dimer's other atom. In it Si15 is bonded to Si27, Si31, Si146 and Ge16; Ge16 is bonded to H151, Ge28, Ge32 and Si15; Si146 is bonded to H152, C147, Si15 and Si11; H151 is bonded to Ge16.", "eV": {"r²SCAN+rVV10": -0.64, "HSE06-D3(BJ)": -0.56, "rev-vdW-DF2": -0.47, "RPBE": -0.54}, "agreement": "The slab's 3 methods with dispersion agree on the sign, and span 0.17 eV, or 27% of r²SCAN+rVV10's value. RPBE, without dispersion, has the same sign as r²SCAN+rVV10."}], "rate_constants": {"about": "log₁₀ of rates in s⁻¹ over one saddle at one site, by harmonic transition-state theory. Each takes its method's energies, and r²SCAN+rVV10's quantum vibrations of the atoms that the zero-point terms cover, with those under 50 cm⁻¹ raised to that. The spread is that of the methods with dispersion. It isn't the whole error, since tunnelling, other paths, anharmonic motion and the other atoms' entropy are left out. None is given where a barrier is too low for the theory, or from a molecule that the method binds by under 3kT. They haven't been checked against measurements, and aren't rates of growth or etching.", "tables": [{"of": "From the surface before the step over saddle 1.", "rates": [{"celsius": 400, "log10_per_second": {"r²SCAN+rVV10": 6.0, "HSE06-D3(BJ)": 5.0, "rev-vdW-DF2": 4.8, "RPBE": 4.4}, "spread_in_decades": 1.2}, {"celsius": 600, "log10_per_second": {"r²SCAN+rVV10": 7.7, "HSE06-D3(BJ)": 6.9, "rev-vdW-DF2": 6.7, "RPBE": 6.4}, "spread_in_decades": 1.0}, {"celsius": 800, "log10_per_second": {"r²SCAN+rVV10": 8.7, "HSE06-D3(BJ)": 8.1, "rev-vdW-DF2": 7.9, "RPBE": 7.7}, "spread_in_decades": 0.8}, {"celsius": 1000, "log10_per_second": {"r²SCAN+rVV10": 9.4, "HSE06-D3(BJ)": 8.9, "rev-vdW-DF2": 8.8, "RPBE": 8.6}, "spread_in_decades": 0.6}]}, {"of": "Backwards from the path's end over saddle 1.", "rates": [{"celsius": 400, "log10_per_second": {"r²SCAN+rVV10": 2.7, "HSE06-D3(BJ)": 2.8, "rev-vdW-DF2": 3.9, "RPBE": 3.7}, "spread_in_decades": 1.2}, {"celsius": 600, "log10_per_second": {"r²SCAN+rVV10": 5.3, "HSE06-D3(BJ)": 5.4, "rev-vdW-DF2": 6.3, "RPBE": 6.1}, "spread_in_decades": 1.0}, {"celsius": 800, "log10_per_second": {"r²SCAN+rVV10": 7.0, "HSE06-D3(BJ)": 7.1, "rev-vdW-DF2": 7.8, "RPBE": 7.6}, "spread_in_decades": 0.8}, {"celsius": 1000, "log10_per_second": {"r²SCAN+rVV10": 8.1, "HSE06-D3(BJ)": 8.2, "rev-vdW-DF2": 8.8, "RPBE": 8.6}, "spread_in_decades": 0.7}]}]}, "notes": ["The search met a form of the surface 0.07 eV below the one that it began from, and energies count from the lower. A state that doesn't share that form may be too high by about as much.", "Where two minima follow each other on the path, the saddle between them wasn't located. They can differ in conformation or in bonding.", "Some of this surface's bare mixed dimers have Si up, as a row's tilts were started alternating. ", "HSE06-D3(BJ)'s values are less sure, since the program warned of the surface before the step, saddle 1, saddle 2 and the path's end (dispersion reference change)."], "states": {"about": "All of these are r²SCAN+rVV10's, unless a key names another method. An atom's number is its place in the cell, and a bonded neighbour is any atom within about 1.3 times the sum of the covalent radii, which at a saddle can be a mere contact. Energies count from the surface before the step, with any arriving gas far away. An imaginary wavenumber is from DFT's curvature along a direction that the optimiser's model gave, so its size is a lower limit. Stiff vibrations are the harmonic ones above 1300 cm⁻¹, of the atoms around the reacting bonds alone. Bader's charges are left out where their basins were doubtful, and on a slab with covalent bonds between like atoms, where their signs can mislead. Löwdin's are on another scale, and are too positive by the electrons that their orbitals miss, as their mean shows. Atoms' moments are Hirshfeld's. A slab's gap and edges are those of the whole thin slab at its k-points, surface states and underside included, so they aren't the material's own. Those points omit Γ, so they can overstate even the slab's gap, and serve only to compare states. The dipole is the whole cell's, and is positive where its positive end is on top.", "in_order": [{"state": "the surface before the step", "is": "a minimum", "energy_eV": 0.0, "lengths_Å": {"H151–Si10": 6.13, "Si146–Si15": 4.21, "Si146–H151": 1.49}, "stiff_vibrations_per_cm": [1442, 1450, 2192, 2200, 3006, 3087, 3103], "bonded_neighbours_Å": {"Si10": "Si26 2.33, Si9 2.34, Ge22 2.35", "Si15": "Si31 2.37, Si27 2.39, Ge16 2.38", "Si146": "H152 1.49, H151 1.49, C147 1.88, Si11 2.34", "H151": "Si146 1.49"}, "loewdin_charges_e": {"Si10": 0.25, "Si15": -0.12, "Si146": 0.61, "H151": -0.08, "mean of all atoms": 0.03}, "gap_eV": {"r²SCAN+rVV10": 0.8, "HSE06-D3(BJ)": 1.18}, "band_edges_from_the_vacuum_eV": {"r²SCAN+rVV10": {"highest_filled": -5.15, "lowest_empty": -4.35}, "HSE06-D3(BJ)": {"highest_filled": -5.3, "lowest_empty": -4.12}}, "dipole_e_Å": -0.08}, {"state": "the path's start", "is": "a minimum", "energy_eV": 0.07, "lengths_Å": {"H151–Si10": 4.07, "Si146–Si15": 4.3, "Si146–H151": 1.49}}, {"state": "saddle 1", "is": "a saddle", "energy_eV": 1.02, "lengths_Å": {"H151–Si10": 1.64, "Si146–Si15": 4.4, "Si146–H151": 2.0}, "angles_deg": {"Si146–H151–Si10": 153, "H151–Si146–Si15": 106}, "imaginary_wavenumber_per_cm": 806, "stiff_vibrations_per_cm": [1433, 1437, 2171, 3017, 3102, 3115], "bonded_neighbours_Å": {"Si10": "H151 1.64, Si26 2.33, Si9 2.43, Ge22 2.37", "Si15": "Si31 2.37, Si27 2.39, Ge16 2.38", "Si146": "H152 1.49, C147 1.87, Si11 2.35", "H151": "Si10 1.64"}, "loewdin_charges_e": {"Si10": 0.15, "Si15": -0.14, "Si146": 0.55, "H151": -0.08, "mean of all atoms": 0.03}, "moments_muB": {"cell": 2.0, "Si9": 0.62, "Si146": 0.36, "Si10": 0.24}, "gap_eV": {"r²SCAN+rVV10": 0.53, "HSE06-D3(BJ)": 0.79}, "dipole_e_Å": 0.13}, {"state": "intermediate 1", "is": "a minimum", "energy_eV": 0.71, "lengths_Å": {"H151–Si10": 1.49, "Si146–Si15": 4.38, "Si146–H151": 3.52}}, {"state": "intermediate 2", "is": "a minimum", "energy_eV": 0.7, "lengths_Å": {"H151–Si10": 1.49, "Si146–Si15": 4.29, "Si146–H151": 3.85}}, {"state": "saddle 2", "is": "a saddle", "energy_eV": 0.75, "lengths_Å": {"H151–Si10": 1.49, "Si146–Si15": 3.87, "Si146–H151": 4.17}, "angles_deg": {"Si146–H151–Si10": 118, "H151–Si146–Si15": 97}, "imaginary_wavenumber_per_cm": 189, "stiff_vibrations_per_cm": [1427, 1436, 2162, 2218, 3017, 3100, 3106], "bonded_neighbours_Å": {"Si10": "H151 1.49, Si26 2.35, Si9 2.39, Ge22 2.39", "Si15": "Si31 2.38, Si27 2.39, Ge16 2.39", "Si146": "H152 1.48, C147 1.87, Si11 2.28", "H151": "Si10 1.49"}, "loewdin_charges_e": {"Si10": 0.18, "Si15": -0.13, "Si146": 0.45, "H151": -0.05, "mean of all atoms": 0.03}, "moments_muB": {"cell": 0.0, "Si146": -0.62, "Si9": 0.58}, "gap_eV": {"r²SCAN+rVV10": 0.32, "HSE06-D3(BJ)": 0.59}, "dipole_e_Å": 0.05}, {"state": "the path's end", "is": "a minimum", "energy_eV": -0.57, "lengths_Å": {"H151–Si10": 1.49, "Si146–Si15": 2.41, "Si146–H151": 4.66}, "stiff_vibrations_per_cm": [1432, 1435, 2156, 2160, 3021, 3107, 3109], "bonded_neighbours_Å": {"Si10": "H151 1.49, Si26 2.35, Si9 2.39, Ge22 2.39", "Si15": "Si27 2.34, Si31 2.39, Si146 2.41, Ge16 2.45", "Si146": "H152 1.49, C147 1.87, Si15 2.41, Si11 2.42", "H151": "Si10 1.49"}, "loewdin_charges_e": {"Si10": 0.17, "Si15": 0.0, "Si146": 0.56, "H151": -0.05, "mean of all atoms": 0.03}, "moments_muB": {"cell": 0.0, "Si9": 0.58, "Ge16": -0.54}, "gap_eV": {"r²SCAN+rVV10": 0.74, "HSE06-D3(BJ)": 1.07}, "dipole_e_Å": 0.08}]}, "structures": {"about": "Positions in Å of the reacting groups and the atoms that hold them, with the vacuum along +z. The slab is periodic in its plane, so two bonded atoms may be printed a cell apart. The minima and saddles are r²SCAN+rVV10's.", "the path's start": "Si9 0.58 7.77 15.53; Si10 2.81 7.69 14.82; Si11 8.35 7.76 15.33; Si15 8.23 11.53 15.54; Ge16 10.51 11.59 14.86; Ge22 3.77 5.63 14.22; Si26 3.68 9.69 14.03; Si27 7.85 9.69 14.07; Si31 7.83 13.33 14.05; Si146 7.44 7.78 17.49; C147 8.25 9.00 18.66; H151 5.98 8.08 17.33; H152 7.55 6.40 18.02", "saddle 1": "Si9 0.91 7.75 15.27; Si10 3.34 7.75 15.22; Si11 8.16 7.77 15.29; Si15 8.21 11.52 15.53; Ge16 10.50 11.60 14.86; Ge22 3.76 5.68 14.12; Si26 3.71 9.70 14.00; Si27 7.83 9.71 14.02; Si31 7.83 13.33 14.04; Si146 6.45 7.74 16.91; C147 6.32 9.12 18.17; H151 4.53 7.80 16.34; H152 6.34 6.40 17.56", "saddle 2": "Si9 0.76 7.74 15.20; Si10 3.15 7.75 15.27; Si11 8.38 7.78 15.31; Si15 8.23 11.50 15.56; Ge16 10.51 11.60 14.87; Ge22 3.73 5.71 14.17; Si26 3.68 9.68 14.06; Si27 7.86 9.69 14.04; Si31 7.83 13.31 14.07; Si146 7.69 8.16 17.45; C147 6.17 9.18 17.86; H151 3.60 7.81 16.69; H152 8.57 7.84 18.60", "the path's end": "Si9 0.76 7.75 15.19; Si10 3.15 7.75 15.27; Si11 8.43 7.94 15.33; Si15 8.44 11.31 15.30; Ge16 10.88 11.54 15.26; Ge22 3.72 5.71 14.17; Si26 3.70 9.69 14.05; Si27 7.91 9.62 13.77; Si31 7.80 13.31 14.17; Si146 7.87 9.65 16.95; C147 6.07 9.63 17.48; H151 3.59 7.81 16.69; H152 8.75 9.67 18.16"}, "notes_on_the_results": {"doubts": ["The program warned of the lowest product in HSE06-D3(BJ) (dispersion reference change).", "Another proposed path, which might be lower, came to nothing in DFT. The path has a hump, at which no saddle was found.", "The total spin changes between the path's start and saddle 1. The crossing between the spin states wasn't calculated, and may lie higher or slow the step.", "The total spin changes between saddle 1 and intermediate 1. The crossing between the spin states wasn't calculated, and may lie higher or slow the step.", "The single point of saddle 1 has a force of 0.13 eV/Å, where the run that made its structure had 0.01."]}, "run_times": ["relaxations with the learned potential PET-MAD and D3(BJ) (152 atoms): 42 s on 8 vCPUs (Intel Xeon).", "r²SCAN+rVV10 relaxation in our DFT code, with the learned potential PET-MAD choosing the steps, 23 runs (152 to 154 atoms): 100 to 716 s each on 16 vCPUs (AMD EPYC, AMD EPYC 9755, Intel Xeon).", "r²SCAN+rVV10 single point in our DFT code, with a search for lower electronic states, 34 runs (152 atoms): 166 to 1,339 s each on 16 vCPUs (AMD EPYC, AMD EPYC 9755, Intel Xeon).", "search for the step's paths with the learned potential PET-MAD and D3(BJ) (152 atoms): 4,539 s on 16 vCPUs (AMD EPYC).", "r²SCAN+rVV10 search for saddles and their ends in our DFT code, with the learned potential PET-MAD choosing the steps, 2 runs (152 atoms): 5,258 to 44,962 s each on 16 vCPUs (AMD EPYC).", "rev-vdW-DF2 single point in our DFT code, with a search for lower electronic states, 2 runs (152 atoms): 117 to 264 s each on 16 vCPUs (AMD EPYC, AMD EPYC 9755).", "RPBE single point in our DFT code, with a search for lower electronic states, 2 runs (152 atoms): 97 to 221 s each on 16 vCPUs (AMD EPYC, Intel Xeon).", "HSE06-D3(BJ) single point in our DFT code, with a search for lower electronic states, 2 runs (152 atoms): 39 to 42 s each on one H100.", "rev-vdW-DF2 single points on 3 structures in our DFT code, with a search for lower electronic states (152 atoms): 832 s on 16 vCPUs (AMD EPYC).", "RPBE single points on 3 structures in our DFT code, with a search for lower electronic states (152 atoms): 886 s on 16 vCPUs (AMD EPYC).", "HSE06-D3(BJ) single points on 3 structures in our DFT code, with a search for lower electronic states (152 atoms): 115 s on one H100.", "r²SCAN+rVV10 force constants by finite differences in our DFT code, 4 runs (152 atoms): 2,972 to 14,883 s each on 16 vCPUs (AMD EPYC, Intel Xeon, Intel Xeon 6975P-C).", "search for the lowest product with the learned potential PET-MAD and D3(BJ) (152 atoms): 285 s on 16 vCPUs (AMD EPYC)."]}